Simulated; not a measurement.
{"formula": "Ag5GaSn", "space_group": "C2/c", "property": "relaxed structure and formation energy", "method": {"name": "r²SCAN", "program": "dft", "known_error": "On alloys and other crystals with few anions or none in our tests, it missed measured formation enthalpies by 0.05 eV per atom and volumes by 1.5% on average. Its competing phases and elements may have used any of our builds. Put on one zero, their energies agreed within 0.13 meV per atom in nine of ten, but about one magnetic run in fifty ended in another state."}, "notes": ["A learned potential took the relaxation's first steps, and DFT finished it. No distortion of lower symmetry was looked for, except any that an order of spins or orbitals brings, so the crystal may be unstable against one.", "The values with spin–orbit coupling rest on a further run, with no atom moved. All the others leave it out.", "The hull is built from a list of measured and predicted phases of these elements, in the same method. Most of those were relaxed by a learned potential and then loosely by DFT, which in a few left the potential's cell as it was.", "In our tests the cohesive energies of 22 transition metals missed by 0.4 eV per atom on average, and a compound carries its elements' errors in proportion.", "The states at the Fermi level are averaged over about 0.1 eV.", "A label such as Ag1 counts that element's sites, in the structure's order.", "The formation energy is relative to fcc Ag, α-Ga and grey Sn.", "Our list of phases has no other structure of this formula, so none was compared.", "r²SCAN puts grey tin, the reference for Sn, about 0.1 eV per atom too far below white tin, the metal (against the real difference in Mehl et al., arXiv:2010.07168). So a metal's formation energy can be about 0.1 eV too high for each Sn atom, as our fit to measured intermetallics also finds, with a wide scatter. That changes its energy above the hull only where elemental Sn is a competing phase."], "values": {"formation_energy_eV_per_atom": 0.029, "energy_above_hull_meV_per_atom": 38, "cohesive_energy_eV_per_atom": 2.89, "band_gap_eV": 0.0, "states_at_fermi_level_per_eV_per_atom": 0.27, "unenhanced_sommerfeld_coefficient_mJ_per_K2_per_mol_of_atoms": 0.65, "density_g_per_cm3": 9.42, "volume_Å3_per_atom": 18.32, "magnetic_order": "none", "formation_energy_with_spin_orbit_eV_per_atom": 0.029, "band_gap_with_spin_orbit_eV": 0.0, "states_at_fermi_level_with_spin_orbit_per_eV_per_atom": 0.28, "dimensions_of_bonding": 3, "is_polar": false, "nearest_neighbours_Å": {"Ag–Ga": 2.71, "Ag–Sn": 2.84}, "neighbours": {"Ag1": "3 Ga (1 at 2.76 and 2 at 2.90 Å), 8 Ag at 2.85 to 3.13 Å and 2 Sn at 3.39 Å", "Ag2": "2 Ga at 2.71 and 2.83 Å, 8 Ag at 2.84 to 3.30 Å and 2 Sn at 2.85 and 3.22 Å [distorted anticuboctahedron]", "Ag3": "1 Ga at 2.72 Å, 3 Sn (1 at 2.84, 1 at 2.95 and 1 at 3.11 Å) and 8 Ag at 2.85 to 3.30 Å", "Ga": "9 Ag at 2.71 to 2.90 Å", "Sn": "12 Ag at 2.84 to 3.39 Å"}, "shortest_distances_of_other_pairs_Å": {"Ga–Sn": 3.57}, "lowest_mixture_of_other_formulas": [{"formula": "Ag7Ga2", "space_group": "P-62m", "share_of_atoms": 0.643, "formation_energy_eV_per_atom": -0.014, "structure_is_by_analogy": true}, {"formula": "Ag", "share_of_atoms": 0.214}, {"formula": "Sn", "share_of_atoms": 0.143}], "energy_above_that_mixture_meV_per_atom": 38}, "structure": {"cell": {"a": 12.451, "b": 7.809, "c": 5.341, "beta": 98.94}, "sites": [["Ag", "4e", 0, 0.6039, 0.25], ["Ag", "8f", 0.1007, 0.0613, 0.6438], ["Ag", "8f", 0.1842, 0.4011, 0.4937], ["Ga", "4e", 0, 0.2504, 0.25], ["Sn", "4c", 0.25, 0.25, 0]], "relaxed_in": "r²SCAN", "before_relaxation": {"source": "a calculated one from the Alexandria database", "space_group": "C2/c", "cell": {"a": 12.553, "b": 7.912, "c": 5.398, "beta": 99.05}, "sites": [["Ag", "4e", 0, 0.6056, 0.25], ["Ag", "8f", 0.1009, 0.0602, 0.6455], ["Ag", "8f", 0.1851, 0.4017, 0.494], ["Ga", "4e", 0, 0.2515, 0.25], ["Sn", "4c", 0.25, 0.25, 0]]}}, "notes_on_the_results": {"notes": ["The relaxed crystal is itself among the listed phases, one from Alexandria.", "No lower state came from starting with parallel spins."]}, "run_times": {"relaxation_and_ground_state": ["The learned potential PET-MAD, first guess at the structure, which DFT may not use (14 atoms): 11 s on 4 vCPUs (Intel Xeon).", "r²SCAN single point, 5 runs (14 atoms): from 15 s (147 k-points, light settings) to 2.0 min (147 k-points, spin-polarised, light settings) on 4 vCPUs, summing to 4.2 min.", "r²SCAN relaxation, 2 runs (14 atoms): 57 s (150 k-points, 6 steps) and 63 s (336 k-points, 4 steps) on 4 vCPUs (Intel Xeon).", "r²SCAN single point with band energies (14 atoms, 189 k-points, bands at 257 k-points): 71 s on 4 vCPUs (AMD EPYC 9R45).", "r²SCAN single point with density of states (14 atoms, 72 k-points, 576-point k-mesh for the density of states): 34 s on 4 vCPUs (Intel Xeon 6975P-C).", "r²SCAN+SOC single point with density of states (14 atoms, 72 k-points, 576-point k-mesh for the density of states): 59 s on 16 vCPUs (AMD EPYC).", "Together these used 48 vCPU-minutes."]}}